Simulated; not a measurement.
{"formula": "LiPdRhF6", "space_group": "P-31c", "property": "orbital make-up of the electronic states", "method": {"name": "r²SCAN, with Löwdin's projections of the states", "program": "our DFT code", "known_error": "In our tests on 61 crystals, our DFT code and VASP agreed within 0.05 eV on a centre and 1 point on a share nine times in ten, but another choice of orbitals often changes a share by 10 to 60% of itself, and typically moves a centre by 0.1 eV, or by 0.3 for an early metal's d and 0.7 for a metal's p."}, "notes": ["Our DFT code projects the states on free atoms' orbitals, made orthogonal by Löwdin's method, and our own script averages over energy, so counts and shares are approximate.", "A shell's centre is the mean energy of the middle 80% of its filled states, over all its element's atoms, and its marks are the means around their 10% and 90% points. Its count includes its share of the bonds, so a formally empty shell has one too.", "What a shell has below the lowest energy that is counted, as in the 2s bands of N, O and F, is left out, so its count can be short.", "Energies are from the valence-band top, and states are counted down to −12 eV. A shell may have gaps between its marks, so its centre is a mean and needn't be a level. Weight in a distant band can pull a mark far out, and the centre too.", "The shares of the highest filled and the lowest empty state are means over any states that are degenerate with them. Those within 0.3 eV can differ, since a flatter band nearby can outweigh that state.", "The rest of the states lies in shells that aren't named, such as most elements' outer s, or in no orbital, as between the atoms. Most metals' empty p shells aren't projected on, so their neighbours' counts and shares take in part of that weight.", "The remaining notes are on the crystal's structure and ground state.", "r²SCAN can choose the wrong magnetic order, or give one to a crystal that really has none."], "caution": "The crystal's structure or ground state is in some doubt; see the notes after the results.", "values": {"filled_shells": {"Pd 4d": {"electrons_per_atom": 8.3, "centre_eV": -1.94, "lower_mark_eV": -5.5, "upper_mark_eV": -0.8}, "Rh 4d": {"electrons_per_atom": 7.1, "centre_eV": -1.93, "lower_mark_eV": -6.3, "upper_mark_eV": -0.1}, "F 2p": {"electrons_per_atom": 5.6, "centre_eV": -4.52, "lower_mark_eV": -6.3, "upper_mark_eV": -2.4}}, "shares_within_0.3_eV_of_the_valence_band_top_percent": {"Rh 4d": 65, "F 2p": 26, "Pd 4d": 8, "the rest": 2}, "shares_within_0.3_eV_of_the_conduction_band_bottom_percent": {"Pd 4d": 66, "F 2p": 17, "Rh 4d": 12, "the rest": 5}, "shares_of_the_highest_filled_state_percent": {"Rh 4d": 57, "F 2p": 29, "Pd 4d": 12, "the rest": 2}, "shares_of_the_lowest_empty_state_percent": {"Pd 4d": 62, "Rh 4d": 18, "F 2p": 15, "the rest": 5}}, "structure": {"cell": {"a": 5.126, "c": 9.314}, "sites": [["Li", "2c", "1/3", "2/3", 0.25], ["Pd", "2b", 0, 0, 0], ["Rh", "2d", "2/3", "1/3", 0.25], ["F", "12i", 0.0025, 0.3509, 0.6339]], "relaxed_in": "r²SCAN", "starting_structure": "a calculated one from the Alexandria database"}, "ground_state": {"method": "r²SCAN", "program": "our DFT code", "energy_above_hull_meV_per_atom": 0, "magnetic_order": "antiferromagnetic"}, "notes_on_the_results": {"notes": ["The remaining notes are on the crystal's structure and ground state.", "Without a U, the gap in r²SCAN of a compound with moments on an open d shell can be several times too narrow."]}, "run_times": {"this_property": ["Our DFT code, r²SCAN single point with density of states (18 atoms, 108 k-points, 1,014-point k-mesh for the density of states, spin-polarised): 71 s on 16 vCPUs (Intel Xeon)."]}}